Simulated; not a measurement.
{"formula": "Fe8O9", "space_group": "P-1", "property": "a calculation that gave no result", "of": {"calculation": "the electrons' response", "settings": {"functional": "hse06"}}, "method": {"name": "the electrons' response in HSE06, for the crystal as relaxed in r²SCAN+U (U = 2.5 eV on Fe)", "program": "dft"}, "notes": ["The remaining notes are on the crystal's structure and ground state.", "In our tests on oxides, the gap in r²SCAN with a U missed measured ones by 0.5 eV on average, and was about as often too wide as too narrow.", "r²SCAN+U can choose the wrong magnetic order, or give one to a crystal that really has none."], "caution": "The crystal's structure or ground state is in some doubt; see the notes after the results.", "structure": {"cell": {"a": 6.1, "b": 6.777, "c": 9.145, "alpha": 103.23, "beta": 90.32, "gamma": 102.65}, "sites": [["Fe", "1a", 0, 0, 0], ["Fe", "1d", 0.5, 0, 0], ["Fe", "2i", 0.006, 0.0093, 0.3306], ["Fe", "2i", 0.1641, 0.6582, 0.4374], ["Fe", "2i", 0.1685, 0.6723, 0.779], ["Fe", "2i", 0.1719, 0.6542, 0.1122], ["Fe", "2i", 0.3368, 0.335, 0.8885], ["Fe", "2i", 0.3409, 0.3334, 0.5586], ["Fe", "2i", 0.4879, 0.0194, 0.3329], ["O", "2i", 0.061, 0.3446, 0.0535], ["O", "2i", 0.0681, 0.3364, 0.7216], ["O", "2i", 0.0814, 0.3452, 0.4113], ["O", "2i", 0.2197, 0.9689, 0.1608], ["O", "2i", 0.2363, 0.9892, 0.5076], ["O", "2i", 0.2687, 0.0143, 0.8436], ["O", "2i", 0.3891, 0.6692, 0.6029], ["O", "2i", 0.3929, 0.652, 0.9563], ["O", "2i", 0.4092, 0.6929, 0.2902]], "relaxed_in": "r²SCAN+U (U = 2.5 eV on Fe)", "starting_structure": "a calculated one from the Materials Project"}, "ground_state": {"method": "r²SCAN+U", "program": "dft", "energy_above_hull_meV_per_atom": 46, "magnetic_order": "antiferromagnetic"}, "notes_on_the_results": {"notes": ["It was stopped before it finished.", "The remaining notes are on the crystal's structure and ground state.", "The crystal's relaxation began in space group P1 with 34 atoms in the primitive cell, and ended within 0.03 Å of the higher symmetry of space group P-1.", "The lowest calculated mixture of competing phases rests on the fitted energy of Fe, with which that metal's compounds are usually off by 0.1 eV for each of its atoms, and seldom by over 0.3. Alloys and other metal-rich compounds of Fe are left out in r²SCAN+U, and one of them might lower the mixture."]}, "run_times": {"this_calculation": ["HSE06 single point, with its SCF unconverged (68 atoms, 12 k-points, spin-polarised): 66 min on 16 vCPUs (Intel Xeon).", "HSE06 single point, unfinished (68 atoms, 12 k-points, spin-polarised): 7.5 h on 16 vCPUs (Intel Xeon).", "Together these used 138 vCPU-hours."]}}